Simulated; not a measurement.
{"formula": "SrAl2O(BO3)2", "space_group": "R-3c", "property": "band gap", "method": {"name": "HSE06, without phonons or spin–orbit coupling, but for the values that name the coupling", "program": "dft"}, "values": {"band_gap_eV": 6.42, "gap_type": "direct", "valence_top_at": "Γ", "conduction_bottom_at": "Γ", "least_direct_gap_eV": 6.42, "band_gap_with_spin_orbit_eV": 6.41}, "structure": {"cell": {"a": 4.914, "c": 47.989}, "sites": [["Sr", "6b", 0, 0, 0], ["Al", "12c", 0, 0, 0.215], ["B", "12c", 0, 0, 0.1327], ["O", "6a", 0, 0, 0.25], ["O", "36f", 0.0293, 0.4229, 0.0327]], "relaxed_in": "r²SCAN", "starting_structure": "a measured one from the Crystallography Open Database"}, "ground_state": {"method": "r²SCAN", "program": "dft", "energy_above_hull_meV_per_atom": 21, "band_gap_eV": 5.31, "magnetic_order": "none"}, "notes_on_the_results": {"notes": ["The gap with spin–orbit coupling is HSE06's, less the 0.01 eV that the coupling takes from the gap in r²SCAN on this structure."], "on_the_method": {"known_error": "In our tests on 19 crystals other than halides to which it gave over 6 eV, HSE06 missed the measured gap, mostly an edge of absorption, by 0.65 eV on average, and was usually too narrow."}}, "run_times": {"this_property": ["HSE06 single point (24 atoms, 16 k-points): 21 s on 16 vCPUs (AMD EPYC).", "r²SCAN+SOC single point with band energies (24 atoms, 49 k-points, with a search for the band edges over many further k-points): 2.1 min on 16 vCPUs (AMD EPYC).", "Together these used 39 vCPU-minutes.", "Of these, the runs added for a study of the band edges with spin–orbit coupling (methods run: r²SCAN+SOC) used 34 vCPU-minutes.", "A calculation may also rest on runs that weren't added for it."]}}